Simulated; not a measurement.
{"formula": "Pb4Zr3TiO12", "space_group": "Cm", "property": "surface energy and band edges", "of": {"face": "(0 1 0)", "termination": "half a plane of Pb2Zr2O2, with O at 1.32 Å beneath it as cut"}, "method": {"name": "r²SCAN on a slab, with HSE06 for the band edges that are marked so", "program": "dft", "known_error": "In our tests on ten faces, ionisation energies were on average 0.4 eV off in HSE06 and 0.8 in r²SCAN, and up to 1.1 and 1.7 too low (MgO), and seven faces' affinities 0.3 and 0.4 eV off on average, and up to 0.9 and 1.2; the surface energy is untested."}, "notes": ["The band edges are the crystal's own, and leave out the face's states in the gap.", "The cut leaves half of one plane on each side, and a face that ends in a whole plane can have very different values.", "The slab is bare and stoichiometric. A learned potential (PET-OMat) chose its cut and starting positions, from which r²SCAN relaxed it, with its middle held. A reconstruction may have been missed.", "The remaining notes are on the crystal's structure and ground state.", "In a wide-gap oxide of Ti, V, Nb, Ta, Mo or W, the gap in r²SCAN is typically 0 to 15% below the measured edge of absorption, by our tests.", "With spin–orbit coupling a gap in r²SCAN is usually too narrow, so it needn't be nearer the real one than the gap without."], "values": {"surface_energy_J_per_m2": 1.2, "ionisation_energy_eV": 5.14, "electron_affinity_eV": 1.78, "ionisation_energy_hse06_eV": 5.5, "electron_affinity_hse06_eV": 1.52, "gap_at_face_eV": 3.19, "empty_surface_states_below_conduction_bottom_eV": 0.16, "tensile_surface_stress_averaged_over_directions_N_per_m": 1.1, "outer_atoms_move_out_from_slab_middle_A": {"Pb": -0.5, "Zr": -0.11, "O": 0.32}}, "structure": {"cell": {"a": 11.717, "b": 11.62, "c": 4.187, "beta": 91.04}, "sites": [["Pb", "2a", 0, 0, 0], ["Pb", "2a", 0.4882, 0, 0.0007], ["Pb", "4b", 0.2388, 0.2431, 0.9941], ["Zr", "2a", 0.7169, 0, 0.5518], ["Zr", "4b", 0.4684, 0.2524, 0.5506], ["Ti", "2a", 0.2217, 0, 0.5313], ["O", "2a", 0.2031, 0, 0.1003], ["O", "2a", 0.697, 0, 0.0725], ["O", "4b", 0.0772, 0.3811, 0.5991], ["O", "4b", 0.085, 0.1171, 0.6028], ["O", "4b", 0.324, 0.1224, 0.5955], ["O", "4b", 0.3277, 0.3656, 0.5997], ["O", "4b", 0.4475, 0.2468, 0.0699]], "relaxed_in": "r²SCAN", "starting_structure": "a calculated one from the Open Quantum Materials Database", "slab": {"atoms": 60, "thickness_A": 17.4, "surface_cell": {"a": 4.19, "b": 11.72, "gamma": 89.0}}}, "ground_state": {"method": "r²SCAN", "program": "dft", "energy_above_hull_meV_per_atom": 34, "magnetic_order": "none"}, "notes_on_the_results": {"notes": ["The cut breaks 8.2 Pb–O (2.43 to 2.46 Å) and 8.2 Zr–O (2.02 to 2.28 Å) bonds per nm², besides 16.3 Pb–O (2.92 to 3.07 Å) contacts, for the two new faces together.", "The values leave out spin–orbit coupling, which takes the crystal's gap from 3.36 to 3.11 eV, and can move both band edges.", "Another cut of this face gives 1.14 J/m²."]}, "run_times": {"this_property": ["The learned potential PET-OMat, first guess at the structure, which DFT may not use (20 atoms): 13 s on 4 vCPUs (AMD EPYC).", "The learned potential PET-OMat, screening and relaxations of candidate slabs, 4 runs (at most 128 atoms): from 2.5 min (1 face) to 10 min (13 faces) on 16 vCPUs, summing to 20 min.", "r²SCAN single point, 16 runs: from 17 s (40 atoms, 3×3×3 k-mesh) to 11 min (120 atoms, 49 k-points, cell with vacuum) on 16 vCPUs (AMD EPYC), summing to 38 min.", "r²SCAN single point, 5 runs: from 26 s (20 atoms, 54 k-points) to 38 s (40 atoms, 6 k-points, cell with vacuum) on 4 vCPUs (AMD EPYC), summing to 2.7 min.", "r²SCAN relaxation in a fixed cell, 5 runs (cell with vacuum): from 38 s (40 atoms, 8 k-points, 8 steps) to 85 s (80 atoms, 4 k-points, 9 steps) on 16 vCPUs (AMD EPYC), summing to 5.0 min.", "r²SCAN single point with band energies, 2 runs (60 atoms, 10 k-points, bands at 26 k-points, cell with vacuum): 73 to 89 s each on 16 vCPUs (AMD EPYC).", "r²SCAN single point with band energies, 2 runs (20 atoms, bands at 1 k-point): 13 s (30 k-points) and 15 s (24 k-points) on 4 vCPUs (AMD EPYC).", "HSE06 single point with band energies (20 atoms, 24 k-points, bands at 2 k-points): 43 s on 16 vCPUs (AMD EPYC).", "HSE06 single point, 2 runs (40 atoms, 6 k-points, cell with vacuum): 11 to 12 min each on 16 vCPUs (AMD EPYC).", "Together these used 24 vCPU-hours.", "These runs were for 6 cuts of its faces together."]}}